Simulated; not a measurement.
{"formula": "VFe6Al", "space_group": "P4/mmm", "property": "magnetic moments under pressure", "method": {"name": "r²SCAN, from cells of slightly less and more volume with the shape and atoms relaxed, at 0 K", "program": "dft", "known_error": "In our tests of r²SCAN on three strongly magnetic metals, the net moment's fall with pressure was within 12% of the measured one in two of them, but three times too small in YFe₂, and in 29 crystals whose d ln m/d ln V was 1 or more, another meta-GGA found no magnetic order in half, and typically differed by a factor of two in the rest."}, "notes": ["The remaining notes are on the crystal's structure and ground state.", "r²SCAN puts the magnetic metals Cr, Fe and Co too low in energy beside many of their compounds, so one that has been made can seem unstable, most of all where that element is among its competing phases.", "r²SCAN can give a metal moments that are too large, or that the real one lacks, and can choose the wrong order."], "values": {"log_moment_slope_with_log_volume": 0.88, "hydrostatic_bulk_modulus_GPa": 153}, "structure": {"cell": {"a": 4.115, "c": 5.728}, "sites": [["V", "1a", 0, 0, 0], ["Fe", "1b", 0, 0, 0.5], ["Fe", "1c", 0.5, 0.5, 0], ["Fe", "4i", 0, 0.5, 0.245], ["Al", "1d", 0.5, 0.5, 0.5]], "relaxed_in": "r²SCAN", "starting_structure": "a calculated one from the Open Quantum Materials Database"}, "ground_state": {"method": "r²SCAN", "program": "dft", "energy_above_hull_meV_per_atom": 16, "magnetic_order": "ferrimagnetic"}, "notes_on_the_results": {"notes": ["With 2% less and more volume (steps of 0.02 in ln V), and the shape and atoms relaxed, in the same magnetic order, the pressure changes by +3.12 and −3.00 GPa, which is a bulk modulus of 153 GPa. Each 1% of volume changes a by 0.40% and c by 0.20%.", "The integral of the spin density's size, which is 2.35 μB per atom, changes by −1.84% when squeezed and by +1.69% when stretched, so d ln m/d ln V is 0.88. The net moment changes by −0.180 and +0.134 μB per formula unit."]}, "run_times": {"this_property": ["r²SCAN relaxation in a fixed cell, 7 runs (8 atoms, 864 k-points, spin-polarised): from 7 s (1 step) to 21 s (3 steps) on 16 vCPUs, summing to 98 s."]}}